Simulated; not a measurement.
{"material": "amorphous SiO₂/largely crystalline HfO₂ with an oxide layer of 50% Ca and 50% La", "family": "dipole layers between amorphous silica and largely crystalline hafnia", "design": {"dopant": "Ca", "codopant": "La", "share": 50}, "added_cations_1e14_per_cm2": {"Ca": 3.63, "La": 3.63}, "method": "Learned potentials made this structure. NEP89 quenched the two films, and PET-MAD relaxed them, and then, with every mass set to 25 u, melted the middle of the stack at 5000 K, held it at 3200 K for 4.5 ps, cooled it to 1400 K in 9 ps and then to 100 K, and relaxed it. r²SCAN at 500 eV (PAW, Γ point, dipole correction) then relaxed it for up to 12 steps, towards 0.12 eV/Å. Atoms tagged 0 stayed where the potentials put them, and those tagged 2 moved as one body. The undoped stacks' and crystalline oxides' values were calculated beforehand in the DFT code, with the same PAW files. A threshold shift is the vacuum step of a blank, which is the same stack with a layer of HfO₂, less this stack's.", "check_against_measurements": "This method missed its check: for six elements, differences between mean shifts were 0.32 V off, where 0.25 was allowed and predicting no change gives 0.44. That supports a large change's direction, and not its size. The other quantities are unchecked. No measured shift was compared for Ca.", "limits": "There is no silicon channel, gate metal or fixed charge, and the layer was put at the interface by hand. The potentials have no explicit long-range electrostatics. PET-MAD's energies favour large dipoles more than r²SCAN's do, so it probably exaggerates differences between layers. The slab's free faces can set its gap. The melt's height is fixed by an assumed volume for each oxide, which the added thickness mostly repeats.", "note": "This is one small glass. Its step scatters from glass to glass by 0.6 to 1.2 V, depending on the layer, so only the mean of many is a prediction. A state's shares are as the DFT code divides it among the atoms, and another division would give other shares.", "zero_of_the_shifts": "The blank only adds HfO₂ to HfO₂, which should shift nothing, yet its vacuum step lies 0.26 ± 0.05 V from that of the stack with no layer, for an unknown cause. So the zero of these shifts is unsure by about that much, and those from the blank were mostly more negative than the measured ones.", "threshold_shift_of_all_cells_V": {"mean": -0.722, "standard_error": 0.076, "cells": 127, "mean_from_the_stack_with_no_layer": -0.454}, "r2SCAN": {"vacuum_step_hafnia_less_silica_eV": 0.432, "slab_gap_eV": 3.727, "highest_filled_state_shares": {"Si": 0.0, "O": 0.96, "Hf": 0.04, "La": 0.0, "Ca": 0.0}, "lowest_empty_state_shares": {"Si": 0.29, "O": 0.67, "Hf": 0.01, "La": 0.01, "Ca": 0.01}, "threshold_shift_V": -2.059, "largest_force_left_eV_per_angstrom": 0.119, "dopants": {"Ca": {"effective_coordination_number": 5.29, "oxygen_bond_angstrom": 2.363, "share_of_its_oxygens_on_Si": 0.63, "share_of_its_oxygens_on_Hf": 0.58}, "La": {"effective_coordination_number": 4.85, "oxygen_bond_angstrom": 2.389, "share_of_its_oxygens_on_Si": 0.41, "share_of_its_oxygens_on_Hf": 0.71}}, "Si_O_Si_bridges": 40, "oxygens_on_one_Si": 16, "O_O_bonds": 0}, "structure_from_the_learned_potentials": {"cell_angstrom": [10.5, 10.5, 29.0], "elements": "Si Si O O Si O O Si O Si Si Si O O O O Si Si O O O O Si O O O O O Si O Si O O O O O Si O Si O Si O O O O O O O O O Si O Si Si Si Si O Si O O O O O Si Si O O O O O O Si O O O O O O Hf O O O O O Hf O O Hf O Hf O O Hf O O O Hf Hf O Hf Hf O O Hf O O O O Hf Hf O Hf Hf Hf O O O O Hf O O O O O O O Hf O Hf Hf O O Hf O O O O Hf Hf Hf O Hf O O O La Ca Ca La La Ca O O Ca La O O O O O O O", "tags": "100111101110010111010010101001011010100111000111111010001110000100111010112212212112222221111121121222211212222121211112221111112122212121211122111111111111111111", "positions_angstrom": [[6.489, 3.752, 18.836], [10.06, 7.42, 6.296], [2.42, 7.739, 7.434], [3.816, 7.957, 9.711], [7.539, 2.558, 14.562], [0.772, 3.418, 9.56], [8.234, 6.54, 9.739], [6.4, 3.985, 6.842], [0.438, 3.818, 14.326], [3.635, 0.366, 11.623], [8.352, 2.671, 11.452], [7.18, 6.887, 5.99], [9.618, 8.591, 7.348], [5.626, 2.934, 9.888], [2.889, 2.609, 8.358], [0.542, 9.557, 9.965], [0.545, 3.522, 11.172], [7.563, 5.064, 9.51], [6.654, 5.325, 5.9], [1.866, 3.246, 12.167], [2.307, 5.9, 5.638], [6.117, 7.909, 5.259], [5.166, 4.204, 10.741], [0.992, 3.598, 6.832], [3.725, 4.491, 10.065], [8.722, 7.001, 5.43], [9.072, 8.375, 11.424], [6.251, 1.048, 8.406], [8.091, 9.01, 7.712], [8.402, 3.677, 15.397], [3.432, 8.661, 8.284], [2.411, 0.716, 10.582], [5.98, 2.55, 14.856], [0.709, 1.144, 8.28], [8.255, 3.981, 10.501], [4.889, 4.062, 7.412], [7.884, 8.031, 10.377], [2.571, 5.163, 8.113], [4.986, 8.916, 5.884], [1.182, 7.861, 11.944], [1.568, 0.127, 9.302], [3.331, 0.888, 13.088], [0.806, 8.001, 5.392], [0.138, 6.085, 7.057], [6.625, 2.439, 6.261], [5.038, 0.65, 10.824], [7.547, 1.437, 10.78], [7.774, 0.678, 20.155], [9.952, 2.35, 11.582], [0.126, 5.002, 11.593], [4.718, 8.088, 11.088], [2.778, 10.134, 8.277], [0.134, 8.986, 11.498], [1.266, 2.675, 8.167], [3.678, 4.028, 8.478], [6.469, 0.862, 6.781], [3.901, 9.252, 11.88], [1.94, 3.946, 13.674], [6.101, 5.386, 10.156], [7.447, 4.266, 8.041], [7.717, 10.283, 6.725], [4.834, 8.659, 7.49], [3.55, 8.438, 5.197], [6.137, 1.416, 9.959], [1.484, 5.181, 6.887], [7.299, 7.582, 7.475], [5.139, 4.018, 12.31], [7.922, 9.249, 9.284], [4.92, 3.651, 19.117], [5.354, 0.035, 5.856], [0.253, 10.097, 12.656], [2.321, 7.546, 5.819], [0.444, 6.685, 18.47], [2.673, 1.933, 17.748], [3.676, 4.332, 23.752], [6.121, 7.826, 23.799], [2.254, 0.783, 20.156], [6.441, 6.074, 21.987], [7.558, 0.826, 22.267], [3.551, 6.66, 17.595], [3.72, 6.071, 21.791], [5.212, 8.991, 18.976], [1.656, 4.75, 17.053], [8.974, 9.574, 21.79], [7.558, 4.325, 22.273], [8.928, 7.826, 23.748], [3.675, 0.827, 23.742], [2.309, 7.823, 22.269], [6.116, 0.822, 23.792], [5.304, 5.673, 13.389], [5.524, 0.062, 16.804], [6.703, 5.035, 17.908], [3.432, 9.678, 19.713], [6.275, 7.707, 16.838], [8.922, 0.828, 23.744], [9.49, 8.734, 15.506], [0.13, 7.602, 16.669], [10.222, 6.074, 23.376], [0.094, 9.259, 18.045], [2.309, 4.325, 22.273], [4.974, 9.572, 23.371], [6.44, 2.576, 21.985], [1.194, 9.575, 21.989], [10.268, 3.986, 16.596], [7.926, 9.833, 17.928], [6.12, 4.321, 23.803], [1.632, 0.151, 15.542], [8.968, 2.579, 21.791], [4.972, 6.072, 23.379], [2.306, 0.826, 22.272], [3.719, 2.582, 21.792], [2.146, 6.09, 19.038], [7.561, 7.824, 22.273], [3.32, 2.524, 19.548], [1.19, 6.073, 21.982], [4.819, 5.676, 15.273], [2.315, 4.297, 20.029], [10.176, 0.989, 19.184], [8.929, 2.472, 19.642], [8.926, 4.332, 23.749], [3.722, 9.572, 21.786], [1.189, 2.574, 21.982], [4.235, 9.083, 15.019], [1.816, 7.36, 15.606], [9.626, 5.935, 16.012], [9.717, 3.788, 18.453], [4.412, 8.576, 16.855], [7.448, 4.07, 20.136], [10.221, 9.573, 23.378], [2.875, 5.637, 15.777], [0.871, 7.822, 23.799], [0.865, 0.826, 23.8], [4.971, 2.574, 23.378], [7.154, 2.333, 18.319], [0.869, 4.322, 23.799], [7.906, 8.023, 20.066], [3.678, 7.825, 23.741], [6.3, 0.38, 18.618], [10.22, 2.575, 23.376], [1.157, 0.574, 17.508], [2.463, 5.503, 13.599], [9.149, 9.613, 19.48], [6.445, 9.573, 21.979], [8.968, 6.076, 21.79], [7.144, 6.095, 13.666], [7.469, 9.47, 15.594], [7.214, 5.727, 15.958], [2.26, 8.973, 13.865], [0.058, 1.23, 14.216], [6.214, 6.872, 19.232], [2.159, 6.089, 11.281], [8.217, 1.074, 14.661], [2.86, 9.645, 17.78], [9.314, 5.306, 13.502], [3.993, 1.353, 15.353], [6.339, 8.17, 10.951], [2.577, 7.815, 20.092], [4.375, 6.796, 11.994], [0.038, 1.97, 16.513], [2.939, 3.424, 14.832], [7.901, 3.068, 12.959], [4.714, 0.94, 19.661]]}, "structure_after_r2SCAN": {"cell_angstrom": [10.5, 10.5, 29.0], "elements": "Si Si O O Si O O Si O Si Si Si O O O O Si Si O O O O Si O O O O O Si O Si O O O O O Si O Si O Si O O O O O O O O O Si O Si Si Si Si O Si O O O O O Si Si O O O O O O Si O O O O O O Hf O O O O O Hf O O Hf O Hf O O Hf O O O Hf Hf O Hf Hf O O Hf O O O O Hf Hf O Hf Hf Hf O O O O Hf O O O O O O O Hf O Hf Hf O O Hf O O O O Hf Hf Hf O Hf O O O La Ca Ca La La Ca O O Ca La O O O O O O O", "tags": "100111101110010111010010101001011010100111000111111010001110000100111010112212212112222221111121121222211212222121211112221111112122212121211122111111111111111111", "positions_angstrom": [[6.542, 3.655, 18.566], [10.06, 7.42, 6.296], [2.42, 7.739, 7.434], [3.815, 7.929, 9.682], [7.557, 2.551, 14.472], [0.752, 3.445, 9.512], [8.226, 6.562, 9.713], [6.4, 3.985, 6.842], [0.497, 3.829, 14.191], [3.619, 0.392, 11.577], [8.37, 2.684, 11.406], [7.18, 6.887, 5.99], [9.618, 8.591, 7.348], [5.647, 2.947, 9.85], [2.889, 2.609, 8.358], [0.544, 9.511, 9.898], [0.559, 3.53, 11.127], [7.567, 5.077, 9.5], [6.654, 5.325, 5.9], [1.905, 3.239, 12.054], [2.307, 5.9, 5.638], [6.117, 7.909, 5.259], [5.178, 4.198, 10.721], [0.992, 3.598, 6.832], [3.739, 4.492, 10.049], [8.722, 7.001, 5.43], [9.059, 8.391, 11.399], [6.251, 1.048, 8.406], [8.091, 9.01, 7.712], [8.469, 3.634, 15.29], [3.432, 8.661, 8.284], [2.383, 0.732, 10.55], [6.005, 2.582, 14.782], [0.709, 1.144, 8.28], [8.282, 3.994, 10.456], [4.889, 4.062, 7.412], [7.87, 8.045, 10.363], [2.571, 5.163, 8.113], [4.986, 8.916, 5.884], [1.151, 7.822, 11.886], [1.555, 0.117, 9.286], [3.327, 0.926, 13.03], [0.806, 8.001, 5.392], [0.138, 6.085, 7.057], [6.625, 2.439, 6.261], [5.028, 0.666, 10.788], [7.564, 1.442, 10.744], [7.814, 0.574, 19.885], [9.966, 2.356, 11.523], [0.152, 5.014, 11.527], [4.705, 8.103, 11.062], [2.778, 10.134, 8.277], [0.134, 8.967, 11.44], [1.266, 2.675, 8.167], [3.678, 4.028, 8.478], [6.469, 0.862, 6.781], [3.871, 9.276, 11.805], [2.003, 3.943, 13.557], [6.104, 5.392, 10.14], [7.447, 4.266, 8.041], [7.717, 10.283, 6.725], [4.834, 8.659, 7.49], [3.55, 8.438, 5.197], [6.144, 1.429, 9.953], [1.484, 5.181, 6.887], [7.299, 7.582, 7.475], [5.138, 3.995, 12.278], [7.918, 9.266, 9.272], [4.971, 3.563, 18.828], [5.354, 0.035, 5.856], [0.29, 10.114, 12.537], [2.321, 7.546, 5.819], [0.432, 6.643, 18.259], [2.789, 1.865, 17.477], [3.733, 4.232, 23.474], [6.178, 7.726, 23.522], [2.285, 0.688, 19.842], [6.498, 5.974, 21.709], [7.615, 0.727, 21.989], [3.595, 6.583, 17.438], [3.777, 5.971, 21.513], [5.266, 8.897, 18.722], [1.702, 4.708, 16.952], [9.032, 9.474, 21.512], [7.616, 4.226, 21.995], [8.986, 7.727, 23.47], [3.732, 0.727, 23.464], [2.367, 7.724, 21.991], [6.173, 0.722, 23.514], [5.315, 5.676, 13.313], [5.574, -0.028, 16.55], [6.753, 4.969, 17.684], [3.488, 9.585, 19.451], [6.339, 7.645, 16.612], [8.98, 0.729, 23.466], [9.53, 8.655, 15.232], [0.162, 7.579, 16.454], [10.28, 5.974, 23.098], [0.155, 9.204, 17.81], [2.367, 4.226, 21.996], [5.032, 9.472, 23.093], [6.497, 2.477, 21.707], [1.252, 9.475, 21.711], [10.312, 3.968, 16.463], [7.986, 9.746, 17.66], [6.177, 4.222, 23.525], [1.637, 0.09, 15.384], [9.026, 2.48, 21.513], [5.029, 5.973, 23.101], [2.363, 0.726, 21.994], [3.776, 2.482, 21.515], [2.117, 6.0, 18.835], [7.618, 7.724, 21.995], [3.391, 2.442, 19.302], [1.248, 5.974, 21.704], [4.872, 5.661, 15.184], [2.367, 4.191, 19.784], [10.21, 0.904, 18.945], [8.964, 2.374, 19.396], [8.984, 4.232, 23.471], [3.78, 9.472, 21.509], [1.246, 2.475, 21.704], [4.312, 8.928, 14.777], [1.854, 7.286, 15.435], [9.665, 5.9, 15.814], [9.759, 3.757, 18.301], [4.47, 8.469, 16.627], [7.47, 3.965, 19.879], [10.279, 9.474, 23.1], [2.922, 5.573, 15.665], [0.928, 7.722, 23.521], [0.923, 0.726, 23.523], [5.029, 2.475, 23.1], [7.196, 2.24, 18.042], [0.927, 4.222, 23.521], [7.911, 7.928, 19.786], [3.736, 7.725, 23.463], [6.354, 0.27, 18.372], [10.278, 2.475, 23.098], [1.224, 0.524, 17.366], [2.549, 5.482, 13.449], [9.179, 9.508, 19.227], [6.503, 9.473, 21.701], [9.026, 5.977, 21.513], [7.162, 6.098, 13.503], [7.47, 9.385, 15.328], [7.282, 5.714, 15.789], [2.257, 8.936, 13.777], [0.084, 1.233, 14.125], [6.176, 6.728, 19.066], [2.176, 6.097, 11.195], [8.211, 1.056, 14.505], [2.925, 9.574, 17.518], [9.385, 5.37, 13.43], [4.023, 1.347, 15.277], [6.327, 8.205, 10.923], [2.621, 7.738, 19.833], [4.37, 6.807, 11.939], [0.129, 1.966, 16.378], [2.977, 3.438, 14.74], [7.888, 3.094, 12.88], [4.768, 0.845, 19.404]]}, "run_times": ["melt and quench of 2 cells with the learned potential PET-MAD, 64 runs (162 atoms): 2,109 to 5,651 s each on 4 vCPUs (AMD EPYC, Intel Xeon).", "r²SCAN relaxation, 128 runs (162 atoms): 99 to 1,797 s each on 16 vCPUs (AMD EPYC, Intel Xeon).", "HSE06 single point, 4 runs (162 atoms): 420 to 709 s each on 16 vCPUs (AMD EPYC)."]}